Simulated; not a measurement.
{"material": "Cd on InP(110)", "family": "semiconductors under one contact", "design": {"semiconductor": "InP", "face": "(110)", "contact": "Cd"}, "name": "Cd on InP(110)", "semiconductor": "InP", "semiconductor_face": "(110)", "contact": "Cd", "contact_structure": "hcp", "contact_space_group": "P6_3/mmc", "spin": "none, so any magnetic order is left out", "terminating_element": null, "segregated_element": null, "method": "Periodic cells of alternating semiconductor and contact, each with two interfaces and its own orientation of the contact, which takes the strain. The learned potential PET-MAD chose each cell's endings and arrangement. Our DFT code then relaxed all but the semiconductor's middle in r²SCAN (PAW, 480 eV). A barrier joins r²SCAN's Fermi level to the bulk's HSE06 band edges through the electrostatic potential in that middle, with spin–orbit coupling in the valence edge. It and the interface energy are means of the cell's two interfaces. The interface energy is against the bulk semiconductor and the strained contact, whose strain energy is the learned potential's, at the chemical potentials given, which are in the middle of any range that is left free, and against the pure element for any added atoms. That with no reservoir has each cell at the potentials that favour it least, of those that the two crystals allow. A relaxation has settled once its forces are under 0.12 eV/Å and the next step promises under 0.03 eV, or once they are under 0.35 eV/Å and two steps have gained under 0.03 eV.", "check_against_measurements": {"summary": "The calculated electron barriers were compared with 84 published values, for cleanly laid metals and a few silicides on 16 semiconductors, and their difference between two semiconductors under one contact was 0.42 eV off (root mean square), or 0.38 eV without two partly finished cases. Diamond, SiC, GaN and ZnO were then set aside, as their barriers had been 0.6 to 1.2 eV off in separate checks of changing the contact, and on the other eleven it was 0.30 eV off, against 0.58 eV for predicting none, with barriers that were 0.16 eV too low on average, and nearly 0.4 eV on ZnS, ZnTe and CdTe. The difference between two contacts on one III–V crystal was worse than predicting none, and so was that between two nitrides or other such compounds on Si or Ge. On Ge, counting a later comparison, six of the seven contacts that were calculated under 0.35 eV measure 0.49 to 0.60. The ordered alloys, InAs, GaSb, AlSb, AlP, BP, BAs, BeTe, CdSe, the polar faces of CdS, compound contacts on any of these but Si and Ge, hole barriers, interface energies and the effect of changing the face are unchecked.", "properties": {"electron barrier": {"bar": "missed, with an error in a change of 0.42 eV, against a bar of 0.40 and 1.50 for predicting no change, once two partly finished cases are counted", "least_change_taken_as_resolved": "0.45 eV"}}, "failed": {"a barrier's change between two contacts on one III–V crystal": "an error in a change of 0.22 eV, against a bar of 0.40 and 0.17 for predicting no change", "a barrier's change between two nitrides or other such compounds on Si or Ge": "an error in a change of 0.36 eV, against a bar of 0.40 and 0.26 for predicting no change"}}, "notes": ["every interface is clean and at 0 K; the search lets the outer 3 to 4 Å of each crystal mix, which for a reactive metal can take up most or all of the contact, as that may be only 11 Å thick", "the search is short and can miss the lowest arrangement, and the barriers have no image lowering or band bending", "the k-mesh is shifted to leave out the zone's centre, so states at a band's very edge aren't sampled; a negative barrier means that the Fermi level lies in the band, and its size is rough", "VASP supplied the band edges' small steps from the k-mesh to the true extrema, and the spin–orbit shift"], "caution": "Some of these results are doubtful; see the notes after them.", "electron_barrier_eV": 0.55, "hole_barrier_eV": 0.79, "hse06_band_gap_eV": 1.34, "interface_energy_J_per_m2": 0.52, "interface_energy_with_no_reservoir_J_per_m2": 0.56, "values_are": "means over the cells", "cells_without_a_result": 0, "barrier_standard_error_eV": 0.08, "barrier_standard_error_is": "from the 0.14 eV by which such a contact's cells usually scatter", "chemical_potentials_against_the_elements_eV": {"In": -0.38, "P": -0.38, "Cd": 0.0}, "cells": [{"contact_face": "(10-10)", "contact_strains_percent": [2.2, -6.2], "area_angstrom2": 49.3, "formula": "Cd27In26P28", "electron_barrier_eV": 0.53, "hole_barrier_eV": 0.8, "interface_energy_J_per_m2": 0.4, "rough_electron_barriers_at_the_semiconductors_upper_and_lower_faces_from_the_field_in_its_middle_eV": [0.48, 0.59], "k_mesh": [4, 4, 1], "largest_force_eV_per_angstrom": 0.093, "relaxation_settled": true, "thickest_mixed_layer_angstrom": 0.2, "contact_atoms": 27, "contact_atoms_over_3.6_angstrom_from_the_semiconductors": 16, "structure_from_the_learned_potential": {"lattice_angstrom": [[0.0, 5.904, 0.0], [-8.349, 0.0, 0.0], [0.158, -2.969, 40.769]], "species": ["Cd", "Cd", "Cd", "Cd", "Cd", "P", "P", "Cd", "Cd", "P", "P", "In", "In", "In", "P", "P", "In", "P", "In", "P", "In", "In", "In", "P", "P", "In", "In", "P", "P", "In", "In", "P", "P", "In", "In", "P", "P", "In", "In", "P", "P", "In", "In", "P", "P", "In", "In", "P", "P", "In", "P", "P", "In", "In", "P", "In", "P", "P", "In", "P", "In", "Cd", "Cd", "Cd", "Cd", "Cd", "Cd", "Cd", "Cd", "Cd", "Cd", "Cd", "Cd", "Cd", "Cd", "Cd", "Cd", "Cd", "Cd", "Cd", "Cd"], "cartesian_positions_angstrom": [[-2.729, 2.194, -16.523], [-8.319, 2.627, -15.938], [-5.554, 2.18, -16.59], [-1.839, 0.122, -14.748], [-6.54, 0.147, -14.815], [0.021, 4.599, -13.623], [-4.156, 4.649, -13.731], [-2.162, 2.954, -13.567], [-6.153, 2.958, -13.575], [-2.06, 1.496, -11.493], [-6.256, 1.501, -11.496], [-4.163, 5.951, -11.495], [0.018, 5.921, -11.411], [-2.088, 2.956, -9.4], [-4.165, 4.443, -9.418], [0.012, 4.415, -9.359], [-6.242, 2.955, -9.399], [-2.086, 1.48, -7.305], [0.005, 5.915, -7.296], [-6.252, 1.479, -7.305], [-4.17, 5.902, -7.315], [-2.087, 2.952, -5.218], [-6.262, 2.952, -5.218], [-4.174, 4.428, -5.218], [0.0, 4.428, -5.218], [0.0, 0.0, -3.131], [-4.174, 0.0, -3.131], [-2.087, 1.476, -3.131], [-6.262, 1.476, -3.131], [-6.262, 2.952, -1.044], [-2.087, 2.952, -1.044], [0.0, 4.428, -1.044], [-4.174, 4.428, -1.044], [-4.174, 0.0, 1.044], [0.0, 0.0, 1.044], [-6.262, 1.476, 1.044], [-2.087, 1.476, 1.044], [-2.087, 2.952, 3.131], [-6.262, 2.952, 3.131], [-4.174, 4.428, 3.131], [0.0, 4.428, 3.131], [0.0, 0.0, 5.218], [-4.174, 0.0, 5.218], [-2.087, 1.476, 5.218], [-6.262, 1.476, 5.218], [-2.093, 2.958, 7.292], [-6.271, 2.954, 7.303], [-4.181, 4.429, 7.31], [-0.006, 4.43, 7.318], [-4.185, 5.914, 9.397], [-6.282, 1.469, 9.388], [-2.09, 1.474, 9.364], [-0.015, 5.891, 9.425], [-6.296, 2.942, 11.469], [-4.202, 4.41, 11.472], [-2.094, 2.959, 11.434], [-0.011, 4.451, 11.554], [-2.136, 1.421, 13.466], [-4.242, 5.853, 13.589], [-6.273, 1.552, 13.631], [-0.02, 5.887, 13.721], [-5.686, 3.486, 15.315], [-2.445, 3.101, 15.276], [-0.249, 4.651, 16.319], [-6.156, 0.379, 16.416], [-3.306, 5.452, 16.551], [-4.085, 2.193, 17.733], [-6.932, 2.885, 17.974], [-1.175, 1.518, 17.55], [-4.756, 4.969, 19.197], [-7.716, 5.665, 19.057], [-2.001, 4.11, 19.002], [-5.549, 1.794, 20.43], [-8.396, 2.366, 20.601], [-2.767, 1.164, 20.438], [-6.533, 4.785, 21.568], [-1.058, 5.04, 21.713], [-3.787, 3.733, 21.921], [-6.798, 1.866, 23.148], [-1.411, 1.946, 23.164], [-4.076, 1.89, 24.325]]}, "structure_relaxed_in_r2scan": {"lattice_angstrom": [[0.0, 5.904, 0.0], [-8.349, 0.0, 0.0], [0.066, -3.083, 40.869]], "species": ["Cd", "Cd", "Cd", "Cd", "Cd", "P", "P", "Cd", "Cd", "P", "P", "In", "In", "In", "P", "P", "In", "P", "In", "P", "In", "In", "In", "P", "P", "In", "In", "P", "P", "In", "In", "P", "P", "In", "In", "P", "P", "In", "In", "P", "P", "In", "In", "P", "P", "In", "In", "P", "P", "In", "P", "P", "In", "In", "P", "In", "P", "P", "In", "P", "In", "Cd", "Cd", "Cd", "Cd", "Cd", "Cd", "Cd", "Cd", "Cd", "Cd", "Cd", "Cd", "Cd", "Cd", "Cd", "Cd", "Cd", "Cd", "Cd", "Cd"], "cartesian_positions_angstrom": [[-2.723, 2.223, -16.577], [-8.333, 2.738, -15.889], [-5.594, 2.209, -16.62], [-1.844, 0.152, -14.766], [-6.539, 0.182, -14.803], [0.01, 4.588, -13.661], [-4.167, 4.623, -13.743], [-2.179, 2.94, -13.544], [-6.16, 2.946, -13.542], [-2.072, 1.471, -11.482], [-6.264, 1.473, -11.483], [-4.17, 5.918, -11.501], [0.009, 5.894, -11.418], [-2.091, 2.946, -9.395], [-4.169, 4.424, -9.416], [0.006, 4.4, -9.364], [-6.247, 2.946, -9.395], [-2.088, 1.471, -7.304], [0.003, 5.909, -7.299], [-6.254, 1.47, -7.304], [-4.171, 5.894, -7.317], [-2.087, 2.952, -5.218], [-6.262, 2.952, -5.218], [-4.174, 4.428, -5.218], [0.0, 4.428, -5.218], [0.0, 0.0, -3.131], [-4.174, 0.0, -3.131], [-2.087, 1.476, -3.131], [-6.262, 1.476, -3.131], [-6.262, 2.952, -1.044], [-2.087, 2.952, -1.044], [0.0, 4.428, -1.044], [-4.174, 4.428, -1.044], [-4.174, 0.0, 1.044], [0.0, 0.0, 1.044], [-6.262, 1.476, 1.044], [-2.087, 1.476, 1.044], [-2.087, 2.952, 3.131], [-6.262, 2.952, 3.131], [-4.174, 4.428, 3.131], [0.0, 4.428, 3.131], [0.0, 0.0, 5.218], [-4.174, 0.0, 5.218], [-2.087, 1.476, 5.218], [-6.262, 1.476, 5.218], [-2.089, 2.965, 7.287], [-6.271, 2.96, 7.297], [-4.181, 4.435, 7.31], [-0.005, 4.438, 7.321], [-4.179, 5.933, 9.386], [-6.28, 1.478, 9.379], [-2.085, 1.489, 9.366], [-0.012, 5.902, 9.427], [-6.286, 2.964, 11.446], [-4.19, 4.43, 11.452], [-2.086, 2.968, 11.442], [-0.002, 4.472, 11.559], [-2.13, 1.449, 13.485], [-4.223, 5.865, 13.568], [-6.235, 1.592, 13.614], [0.011, 5.931, 13.723], [-5.601, 3.537, 15.266], [-2.41, 3.092, 15.339], [-0.209, 4.705, 16.301], [-6.2, 0.511, 16.393], [-3.374, 5.434, 16.578], [-4.06, 2.132, 17.777], [-6.836, 3.054, 17.977], [-1.022, 1.581, 17.495], [-4.696, 4.987, 19.303], [-7.688, 5.706, 19.135], [-1.987, 4.055, 18.989], [-5.565, 1.82, 20.378], [-8.431, 2.373, 20.638], [-2.748, 1.11, 20.347], [-6.564, 4.706, 21.588], [-1.121, 4.991, 21.697], [-3.828, 3.594, 21.975], [-6.875, 1.725, 23.12], [-1.488, 1.832, 23.162], [-4.168, 1.885, 24.426]]}}, {"contact_face": "(10-10)", "contact_strains_percent": [5.6, 2.2], "area_angstrom2": 73.9, "formula": "Cd46In36P36", "electron_barrier_eV": 0.59, "hole_barrier_eV": 0.74, "interface_energy_J_per_m2": 0.56, "k_mesh": [4, 2, 1], "largest_force_eV_per_angstrom": 0.064, "relaxation_settled": true, "thickest_mixed_layer_angstrom": 0.0, "contact_atoms": 46, "contact_atoms_over_3.6_angstrom_from_the_semiconductors": 32, "structure_from_the_learned_potential": {"lattice_angstrom": [[0.0, 5.904, 0.0], [-12.523, 0.0, 0.0], [-4.78, -0.019, 39.902]], "species": ["Cd", "Cd", "Cd", "Cd", "Cd", "Cd", "Cd", "Cd", "Cd", "Cd", "Cd", "In", "In", "P", "In", "P", "P", "P", "P", "P", "In", "In", "In", "In", "In", "P", "In", "P", "P", "In", "In", "In", "P", "P", "P", "In", "In", "In", "P", "P", "P", "In", "In", "In", "P", "P", "P", "In", "In", "In", "P", "P", "P", "In", "In", "In", "P", "P", "P", "In", "In", "In", "P", "P", "P", "P", "P", "In", "P", "In", "In", "In", "In", "In", "P", "P", "P", "P", "P", "In", "In", "P", "In", "Cd", "Cd", "Cd", "Cd", "Cd", "Cd", "Cd", "Cd", "Cd", "Cd", "Cd", "Cd", "Cd", "Cd", "Cd", "Cd", "Cd", "Cd", "Cd", "Cd", "Cd", "Cd", "Cd", "Cd", "Cd", "Cd", "Cd", "Cd", "Cd", "Cd", "Cd", "Cd", "Cd", "Cd", "Cd"], "cartesian_positions_angstrom": [[-10.852, 2.892, -15.833], [-4.284, 2.154, -15.699], [-7.896, 2.329, -15.645], [-1.286, 2.403, -15.762], [-4.511, 5.15, -14.336], [-7.586, 5.115, -14.274], [-10.462, 0.341, -14.206], [-0.255, 4.449, -14.026], [-6.055, 2.743, -13.465], [-2.753, 3.178, -13.26], [-9.703, 3.395, -13.171], [-0.027, 0.063, -11.626], [-4.11, 5.767, -11.545], [-10.391, 1.556, -11.501], [-8.362, 5.862, -11.504], [-2.134, 1.509, -11.468], [-6.218, 1.366, -11.395], [0.002, 4.486, -9.476], [-4.158, 4.399, -9.387], [-8.337, 4.408, -9.396], [-10.456, 2.982, -9.362], [-2.062, 2.948, -9.377], [-6.245, 2.923, -9.374], [0.003, 5.89, -7.325], [-4.163, 5.903, -7.315], [-10.441, 1.473, -7.303], [-8.348, 5.903, -7.311], [-2.068, 1.472, -7.292], [-6.258, 1.462, -7.282], [-10.436, 2.952, -5.218], [-6.262, 2.952, -5.218], [-2.087, 2.952, -5.218], [0.0, 4.428, -5.218], [-8.349, 4.428, -5.218], [-4.174, 4.428, -5.218], [-8.349, 0.0, -3.131], [-4.174, 0.0, -3.131], [0.0, 0.0, -3.131], [-10.436, 1.476, -3.131], [-6.262, 1.476, -3.131], [-2.087, 1.476, -3.131], [-6.262, 2.952, -1.044], [-2.087, 2.952, -1.044], [-10.436, 2.952, -1.044], [-8.349, 4.428, -1.044], [-4.174, 4.428, -1.044], [0.0, 4.428, -1.044], [-4.174, 0.0, 1.044], [0.0, 0.0, 1.044], [-8.349, 0.0, 1.044], [-6.262, 1.476, 1.044], [-2.087, 1.476, 1.044], [-10.436, 1.476, 1.044], [-2.087, 2.952, 3.131], [-10.436, 2.952, 3.131], [-6.262, 2.952, 3.131], [-4.174, 4.428, 3.131], [0.0, 4.428, 3.131], [-8.349, 4.428, 3.131], [0.0, 0.0, 5.218], [-8.349, 0.0, 5.218], [-4.174, 0.0, 5.218], [-2.087, 1.476, 5.218], [-10.436, 1.476, 5.218], [-6.262, 1.476, 5.218], [-4.18, 4.413, 7.281], [-8.366, 4.423, 7.289], [-2.092, 2.95, 7.312], [-12.519, 4.422, 7.301], [-6.274, 2.95, 7.316], [-10.44, 2.939, 7.324], [-4.194, 5.868, 9.377], [-12.507, 0.024, 9.364], [-8.377, 5.897, 9.373], [-6.276, 1.441, 9.383], [-2.099, 1.45, 9.391], [-10.44, 1.53, 9.471], [-4.218, 4.307, 11.396], [-8.301, 4.46, 11.463], [-2.077, 2.904, 11.497], [-6.333, 2.81, 11.54], [-0.045, 4.499, 11.499], [-10.408, 3.014, 11.619], [-0.741, 0.442, 13.162], [-7.689, 0.241, 13.245], [-4.389, 5.664, 13.477], [-10.189, 1.509, 14.022], [-12.523, 3.301, 14.208], [-2.858, 2.147, 14.271], [-5.919, 2.196, 14.333], [-2.526, 5.275, 15.642], [-9.159, 5.35, 15.75], [-6.168, 5.12, 15.696], [-12.104, -0.045, 15.828], [-7.814, 2.654, 16.522], [-10.778, 2.858, 16.675], [-1.305, 2.605, 16.778], [-4.394, 2.811, 16.694], [-7.547, 5.766, 18.241], [-10.635, 5.557, 18.348], [-1.282, 5.56, 18.263], [-4.436, 5.621, 18.082], [-9.217, 2.447, 19.185], [-12.253, 2.501, 19.232], [-2.94, 2.428, 19.171], [-6.133, 2.516, 19.074], [-9.088, 5.469, 20.83], [-12.283, 5.391, 20.73], [-2.963, 5.45, 20.662], [-6.0, 5.406, 20.709], [-10.778, 2.664, 21.812], [-1.404, 2.614, 21.636], [-4.581, 2.612, 21.553], [-7.678, 2.818, 21.659], [-10.828, 5.737, 23.205], [-1.399, 5.561, 23.125], [-4.442, 5.791, 23.219], [-7.395, 5.588, 23.379]]}, "structure_relaxed_in_r2scan": {"lattice_angstrom": [[0.0, 5.904, 0.0], [-12.523, 0.0, 0.0], [-4.948, 0.045, 40.258]], "species": ["Cd", "Cd", "Cd", "Cd", "Cd", "Cd", "Cd", "Cd", "Cd", "Cd", "Cd", "In", "In", "P", "In", "P", "P", "P", "P", "P", "In", "In", "In", "In", "In", "P", "In", "P", "P", "In", "In", "In", "P", "P", "P", "In", "In", "In", "P", "P", "P", "In", "In", "In", "P", "P", "P", "In", "In", "In", "P", "P", "P", "In", "In", "In", "P", "P", "P", "In", "In", "In", "P", "P", "P", "P", "P", "In", "P", "In", "In", "In", "In", "In", "P", "P", "P", "P", "P", "In", "In", "P", "In", "Cd", "Cd", "Cd", "Cd", "Cd", "Cd", "Cd", "Cd", "Cd", "Cd", "Cd", "Cd", "Cd", "Cd", "Cd", "Cd", "Cd", "Cd", "Cd", "Cd", "Cd", "Cd", "Cd", "Cd", "Cd", "Cd", "Cd", "Cd", "Cd", "Cd", "Cd", "Cd", "Cd", "Cd", "Cd"], "cartesian_positions_angstrom": [[-10.863, 2.826, -15.899], [-4.307, 2.169, -15.709], [-7.888, 2.193, -15.64], [-1.31, 2.401, -15.86], [-4.524, 5.191, -14.305], [-7.569, 5.138, -14.292], [-10.408, 0.245, -14.278], [-0.275, 4.464, -14.086], [-6.059, 2.797, -13.452], [-2.737, 3.165, -13.307], [-9.729, 3.329, -13.235], [-0.037, 0.058, -11.654], [-4.123, 5.792, -11.502], [-10.405, 1.565, -11.486], [-8.375, 5.882, -11.47], [-2.145, 1.522, -11.47], [-6.231, 1.386, -11.394], [-0.005, 4.497, -9.479], [-4.169, 4.388, -9.373], [-8.349, 4.402, -9.389], [-10.472, 2.978, -9.353], [-2.058, 2.95, -9.375], [-6.257, 2.916, -9.363], [-0.004, 5.892, -7.326], [-4.167, 5.904, -7.313], [-10.447, 1.472, -7.296], [-8.353, 5.906, -7.31], [-2.077, 1.475, -7.294], [-6.262, 1.459, -7.278], [-10.436, 2.952, -5.218], [-6.262, 2.952, -5.218], [-2.087, 2.952, -5.218], [0.0, 4.428, -5.218], [-8.349, 4.428, -5.218], [-4.174, 4.428, -5.218], [-8.349, 0.0, -3.131], [-4.174, 0.0, -3.131], [0.0, 0.0, -3.131], [-10.436, 1.476, -3.131], [-6.262, 1.476, -3.131], [-2.087, 1.476, -3.131], [-6.262, 2.952, -1.044], [-2.087, 2.952, -1.044], [-10.436, 2.952, -1.044], [-8.349, 4.428, -1.044], [-4.174, 4.428, -1.044], [0.0, 4.428, -1.044], [-4.174, 0.0, 1.044], [0.0, 0.0, 1.044], [-8.349, 0.0, 1.044], [-6.262, 1.476, 1.044], [-2.087, 1.476, 1.044], [-10.436, 1.476, 1.044], [-2.087, 2.952, 3.131], [-10.436, 2.952, 3.131], [-6.262, 2.952, 3.131], [-4.174, 4.428, 3.131], [0.0, 4.428, 3.131], [-8.349, 4.428, 3.131], [0.0, 0.0, 5.218], [-8.349, 0.0, 5.218], [-4.174, 0.0, 5.218], [-2.087, 1.476, 5.218], [-10.436, 1.476, 5.218], [-6.262, 1.476, 5.218], [-4.171, 4.408, 7.267], [-8.356, 4.423, 7.283], [-2.081, 2.957, 7.3], [-12.51, 4.421, 7.286], [-6.266, 2.954, 7.302], [-10.428, 2.944, 7.314], [-4.176, 5.868, 9.344], [-12.479, 0.034, 9.327], [-8.372, 5.901, 9.355], [-6.263, 1.433, 9.348], [-2.082, 1.444, 9.364], [-10.422, 1.547, 9.457], [-4.198, 4.325, 11.36], [-8.277, 4.481, 11.449], [-2.05, 2.928, 11.432], [-6.312, 2.836, 11.47], [-0.022, 4.515, 11.45], [-10.382, 3.019, 11.616], [-0.702, 0.383, 13.183], [-7.652, 0.261, 13.242], [-4.339, 5.754, 13.401], [-10.154, 1.481, 14.008], [-12.499, 3.22, 14.182], [-2.816, 2.181, 14.226], [-5.835, 2.242, 14.252], [-2.479, 5.16, 15.559], [-9.076, 5.362, 15.775], [-6.099, 5.113, 15.627], [-12.041, -0.107, 15.828], [-7.8, 2.612, 16.436], [-10.744, 2.854, 16.69], [-1.3, 2.578, 16.857], [-4.401, 2.807, 16.735], [-7.508, 5.83, 18.292], [-10.578, 5.376, 18.47], [-1.219, 5.617, 18.296], [-4.396, 5.622, 18.083], [-9.234, 2.36, 19.26], [-12.259, 2.511, 19.372], [-2.968, 2.383, 19.297], [-6.237, 2.624, 19.152], [-9.012, 5.584, 20.971], [-12.29, 5.352, 20.856], [-2.996, 5.452, 20.772], [-6.02, 5.312, 20.858], [-10.885, 2.643, 22.049], [-1.534, 2.667, 21.867], [-4.696, 2.445, 21.682], [-7.769, 2.876, 21.844], [-10.847, 5.722, 23.417], [-1.438, 5.545, 23.297], [-4.549, 5.81, 23.452], [-7.512, 5.594, 23.711]]}}, {"contact_face": "(10-10)", "contact_strains_percent": [-0.4, -3.7], "area_angstrom2": 98.6, "formula": "Cd56In52P52", "electron_barrier_eV": 0.53, "hole_barrier_eV": 0.81, "interface_energy_J_per_m2": 0.59, "k_mesh": [4, 2, 1], "largest_force_eV_per_angstrom": 0.033, "relaxation_settled": true, "thickest_mixed_layer_angstrom": 0.0, "contact_atoms": 56, "contact_atoms_over_3.6_angstrom_from_the_semiconductors": 38, "structure_from_the_learned_potential": {"lattice_angstrom": [[0.0, 5.904, 0.0], [-16.698, 0.0, 0.0], [-0.59, -1.441, 40.383]], "species": ["Cd", "Cd", "Cd", "Cd", "Cd", "Cd", "Cd", "Cd", "Cd", "Cd", "Cd", "Cd", "Cd", "Cd", "Cd", "Cd", "In", "In", "P", "P", "P", "In", "P", "In", "P", "P", "In", "In", "P", "P", "In", "In", "In", "P", "In", "P", "In", "In", "P", "P", "In", "In", "In", "In", "P", "P", "P", "P", "In", "In", "In", "In", "P", "P", "P", "P", "In", "In", "In", "In", "P", "P", "P", "P", "In", "In", "In", "In", "P", "P", "P", "P", "In", "In", "In", "In", "P", "P", "P", "P", "In", "In", "In", "In", "P", "P", "P", "P", "P", "In", "P", "In", "In", "In", "P", "P", "In", "In", "P", "P", "P", "In", "In", "P", "P", "P", "In", "In", "In", "In", "P", "P", "In", "In", "P", "P", "P", "P", "In", "In", "Cd", "Cd", "Cd", "Cd", "Cd", "Cd", "Cd", "Cd", "Cd", "Cd", "Cd", "Cd", "Cd", "Cd", "Cd", "Cd", "Cd", "Cd", "Cd", "Cd", "Cd", "Cd", "Cd", "Cd", "Cd", "Cd", "Cd", "Cd", "Cd", "Cd", "Cd", "Cd", "Cd", "Cd", "Cd", "Cd", "Cd", "Cd", "Cd", "Cd"], "cartesian_positions_angstrom": [[-5.888, 3.95, -16.098], [-15.319, 4.075, -15.829], [-10.384, 4.184, -16.285], [-10.465, 1.181, -16.269], [-16.135, 1.261, -15.403], [-5.287, 0.975, -16.149], [-7.892, 1.843, -14.852], [-13.334, 1.616, -14.316], [-3.83, 4.872, -14.225], [-0.923, 5.014, -14.1], [-12.769, 4.587, -14.121], [-8.414, 4.902, -14.218], [-2.015, 2.255, -13.895], [-10.517, 2.812, -13.631], [-6.037, 3.434, -13.12], [-15.519, 3.394, -13.0], [-8.275, 5.956, -11.574], [-12.502, 5.911, -11.588], [-2.064, 1.379, -11.504], [-14.648, 1.526, -11.463], [-6.197, 1.552, -11.44], [-4.211, 5.836, -11.552], [-10.409, 1.488, -11.484], [-16.642, 5.811, -11.425], [-8.324, 4.465, -9.45], [-12.525, 4.457, -9.45], [-2.099, 2.921, -9.441], [-10.418, 2.991, -9.424], [-4.168, 4.424, -9.408], [0.004, 4.382, -9.323], [-6.256, 2.957, -9.331], [-14.587, 2.942, -9.337], [-8.36, 5.902, -7.324], [-10.43, 1.503, -7.326], [-12.498, 5.898, -7.321], [-2.09, 1.485, -7.314], [-4.162, 5.898, -7.316], [-0.012, 5.915, -7.287], [-14.594, 1.45, -7.278], [-6.262, 1.457, -7.277], [-10.436, 2.952, -5.218], [-6.262, 2.952, -5.218], [-2.087, 2.952, -5.218], [-14.611, 2.952, -5.218], [-12.524, 4.428, -5.218], [-8.349, 4.428, -5.218], [-4.174, 4.428, -5.218], [0.0, 4.428, -5.218], [-8.349, 0.0, -3.131], [-4.174, 0.0, -3.131], [0.0, 0.0, -3.131], [-12.524, 0.0, -3.131], [-10.436, 1.476, -3.131], [-6.262, 1.476, -3.131], [-2.087, 1.476, -3.131], [-14.611, 1.476, -3.131], [-6.262, 2.952, -1.044], [-2.087, 2.952, -1.044], [-14.611, 2.952, -1.044], [-10.436, 2.952, -1.044], [-8.349, 4.428, -1.044], [-4.174, 4.428, -1.044], [0.0, 4.428, -1.044], [-12.524, 4.428, -1.044], [-4.174, 0.0, 1.044], [0.0, 0.0, 1.044], [-12.524, 0.0, 1.044], [-8.349, 0.0, 1.044], [-6.262, 1.476, 1.044], [-2.087, 1.476, 1.044], [-14.611, 1.476, 1.044], [-10.436, 1.476, 1.044], [-2.087, 2.952, 3.131], [-14.611, 2.952, 3.131], [-10.436, 2.952, 3.131], [-6.262, 2.952, 3.131], [-4.174, 4.428, 3.131], [0.0, 4.428, 3.131], [-12.524, 4.428, 3.131], [-8.349, 4.428, 3.131], [0.0, 0.0, 5.218], [-12.524, 0.0, 5.218], [-8.349, 0.0, 5.218], [-4.174, 0.0, 5.218], [-2.087, 1.476, 5.218], [-14.611, 1.476, 5.218], [-10.436, 1.476, 5.218], [-6.262, 1.476, 5.218], [-8.362, 4.417, 7.29], [-10.456, 2.95, 7.307], [-4.177, 4.423, 7.299], [-2.081, 2.963, 7.288], [-14.614, 2.948, 7.31], [-6.267, 2.955, 7.299], [-12.533, 4.436, 7.324], [0.009, 4.435, 7.318], [-8.356, 5.906, 9.364], [-4.188, 5.909, 9.384], [-10.458, 1.458, 9.389], [-2.084, 1.461, 9.343], [-6.271, 1.475, 9.38], [-12.552, 5.9, 9.431], [0.011, 5.907, 9.422], [-14.615, 1.505, 9.422], [-4.18, 4.427, 11.463], [-8.354, 4.378, 11.41], [-2.099, 2.956, 11.394], [-10.472, 2.945, 11.463], [-14.636, 2.974, 11.531], [-6.246, 2.925, 11.49], [-0.026, 4.457, 11.538], [-12.532, 4.454, 11.559], [-4.113, 5.832, 13.61], [-8.386, 5.806, 13.511], [-14.65, 1.464, 13.596], [-10.396, 1.514, 13.61], [-2.149, 1.571, 13.508], [-6.256, 1.37, 13.534], [-0.102, 5.936, 13.661], [-12.57, 5.872, 13.719], [-2.379, 3.512, 15.121], [-9.395, 3.397, 15.131], [-14.762, 2.93, 15.631], [-6.211, 2.409, 15.835], [-12.308, 4.348, 16.114], [-0.175, 5.067, 16.385], [-4.524, 4.888, 16.318], [-7.406, 5.154, 16.209], [-0.627, 2.03, 16.966], [-11.208, 1.215, 16.364], [-8.52, 1.654, 17.581], [-3.133, 1.004, 18.053], [-14.887, 1.099, 18.236], [-14.836, 4.101, 18.274], [-2.654, 3.909, 18.362], [-9.8, 4.554, 17.859], [-0.657, 5.672, 19.547], [-12.332, 5.803, 18.924], [-5.911, 6.04, 18.633], [-0.387, 2.675, 19.941], [-12.124, 2.808, 18.64], [-5.536, 3.031, 18.599], [-14.77, 5.909, 21.126], [-8.593, 5.93, 20.122], [-3.292, 5.847, 21.085], [-14.179, 2.934, 20.92], [-8.569, 3.014, 20.138], [-3.21, 2.954, 21.268], [-0.303, 4.275, 22.364], [-11.271, 4.416, 21.307], [-5.98, 4.406, 21.224], [-0.897, 1.295, 22.521], [-11.247, 1.475, 21.167], [-5.861, 1.467, 21.381], [-13.773, 4.407, 23.526], [-8.502, 4.329, 23.014], [-2.936, 4.674, 23.901], [-13.478, 1.426, 23.318], [-8.636, 1.376, 22.674], [-3.653, 1.631, 23.906]]}, "structure_relaxed_in_r2scan": {"lattice_angstrom": [[0.0, 5.904, 0.0], [-16.698, 0.0, 0.0], [-0.577, -1.323, 40.587]], "species": ["Cd", "Cd", "Cd", "Cd", "Cd", "Cd", "Cd", "Cd", "Cd", "Cd", "Cd", "Cd", "Cd", "Cd", "Cd", "Cd", "In", "In", "P", "P", "P", "In", "P", "In", "P", "P", "In", "In", "P", "P", "In", "In", "In", "P", "In", "P", "In", "In", "P", "P", "In", "In", "In", "In", "P", "P", "P", "P", "In", "In", "In", "In", "P", "P", "P", "P", "In", "In", "In", "In", "P", "P", "P", "P", "In", "In", "In", "In", "P", "P", "P", "P", "In", "In", "In", "In", "P", "P", "P", "P", "In", "In", "In", "In", "P", "P", "P", "P", "P", "In", "P", "In", "In", "In", "P", "P", "In", "In", "P", "P", "P", "In", "In", "P", "P", "P", "In", "In", "In", "In", "P", "P", "In", "In", "P", "P", "P", "P", "In", "In", "Cd", "Cd", "Cd", "Cd", "Cd", "Cd", "Cd", "Cd", "Cd", "Cd", "Cd", "Cd", "Cd", "Cd", "Cd", "Cd", "Cd", "Cd", "Cd", "Cd", "Cd", "Cd", "Cd", "Cd", "Cd", "Cd", "Cd", "Cd", "Cd", "Cd", "Cd", "Cd", "Cd", "Cd", "Cd", "Cd", "Cd", "Cd", "Cd", "Cd"], "cartesian_positions_angstrom": [[-5.966, 3.943, -16.07], [-15.334, 4.07, -15.874], [-10.463, 4.25, -16.253], [-10.476, 1.244, -16.506], [-16.099, 1.223, -15.582], [-5.34, 0.936, -16.517], [-7.953, 1.783, -14.942], [-13.297, 1.582, -14.314], [-3.816, 4.79, -14.203], [-0.889, 5.08, -14.076], [-12.813, 4.552, -14.134], [-8.453, 4.856, -14.178], [-1.928, 2.276, -13.896], [-10.531, 2.762, -13.692], [-6.106, 3.341, -13.194], [-15.53, 3.343, -13.043], [-8.266, 5.954, -11.574], [-12.518, 5.956, -11.585], [-2.046, 1.383, -11.501], [-14.691, 1.517, -11.452], [-6.188, 1.567, -11.422], [-4.194, 5.852, -11.559], [-10.403, 1.504, -11.504], [-16.655, 5.77, -11.372], [-8.326, 4.475, -9.439], [-12.531, 4.459, -9.466], [-2.102, 2.913, -9.431], [-10.417, 2.994, -9.436], [-4.163, 4.432, -9.415], [-0.001, 4.362, -9.281], [-6.254, 2.972, -9.322], [-14.586, 2.934, -9.33], [-8.361, 5.909, -7.321], [-10.435, 1.507, -7.331], [-12.496, 5.896, -7.33], [-2.096, 1.482, -7.307], [-4.163, 5.897, -7.317], [-0.012, 5.925, -7.277], [-14.592, 1.449, -7.273], [-6.259, 1.46, -7.276], [-10.436, 2.952, -5.218], [-6.262, 2.952, -5.218], [-2.087, 2.952, -5.218], [-14.611, 2.952, -5.218], [-12.524, 4.428, -5.218], [-8.349, 4.428, -5.218], [-4.174, 4.428, -5.218], [0.0, 4.428, -5.218], [-8.349, 0.0, -3.131], [-4.174, 0.0, -3.131], [0.0, 0.0, -3.131], [-12.524, 0.0, -3.131], [-10.436, 1.476, -3.131], [-6.262, 1.476, -3.131], [-2.087, 1.476, -3.131], [-14.611, 1.476, -3.131], [-6.262, 2.952, -1.044], [-2.087, 2.952, -1.044], [-14.611, 2.952, -1.044], [-10.436, 2.952, -1.044], [-8.349, 4.428, -1.044], [-4.174, 4.428, -1.044], [0.0, 4.428, -1.044], [-12.524, 4.428, -1.044], [-4.174, 0.0, 1.044], [0.0, 0.0, 1.044], [-12.524, 0.0, 1.044], [-8.349, 0.0, 1.044], [-6.262, 1.476, 1.044], [-2.087, 1.476, 1.044], [-14.611, 1.476, 1.044], [-10.436, 1.476, 1.044], [-2.087, 2.952, 3.131], [-14.611, 2.952, 3.131], [-10.436, 2.952, 3.131], [-6.262, 2.952, 3.131], [-4.174, 4.428, 3.131], [0.0, 4.428, 3.131], [-12.524, 4.428, 3.131], [-8.349, 4.428, 3.131], [0.0, 0.0, 5.218], [-12.524, 0.0, 5.218], [-8.349, 0.0, 5.218], [-4.174, 0.0, 5.218], [-2.087, 1.476, 5.218], [-14.611, 1.476, 5.218], [-10.436, 1.476, 5.218], [-6.262, 1.476, 5.218], [-8.359, 4.413, 7.279], [-10.459, 2.956, 7.294], [-4.169, 4.422, 7.294], [-2.072, 2.962, 7.285], [-14.616, 2.944, 7.312], [-6.259, 2.96, 7.288], [-12.54, 4.436, 7.323], [0.011, 4.439, 7.323], [-8.349, 5.912, 9.336], [-4.182, 5.907, 9.371], [-10.458, 1.451, 9.358], [-2.078, 1.453, 9.337], [-6.264, 1.469, 9.356], [-12.554, 5.902, 9.427], [0.016, 5.9, 9.433], [-14.617, 1.505, 9.432], [-4.176, 4.407, 11.432], [-8.348, 4.361, 11.354], [-2.089, 2.946, 11.382], [-10.469, 2.944, 11.413], [-14.623, 2.971, 11.544], [-6.242, 2.907, 11.462], [-0.02, 4.452, 11.551], [-12.524, 4.457, 11.55], [-4.12, 5.805, 13.568], [-8.392, 5.795, 13.421], [-14.619, 1.463, 13.614], [-10.364, 1.534, 13.549], [-2.164, 1.555, 13.492], [-6.252, 1.355, 13.504], [-0.085, 5.959, 13.668], [-12.507, 5.885, 13.71], [-2.42, 3.416, 15.181], [-9.385, 3.368, 15.122], [-14.68, 2.816, 15.734], [-6.444, 2.44, 15.79], [-12.261, 4.343, 16.126], [-0.181, 4.978, 16.367], [-4.608, 4.858, 16.274], [-7.496, 5.259, 16.128], [-0.61, 1.947, 16.955], [-11.232, 1.233, 16.325], [-8.575, 1.616, 17.655], [-3.138, 0.995, 18.282], [-14.886, 1.224, 18.465], [-14.757, 4.224, 18.26], [-2.648, 3.911, 18.249], [-9.748, 4.523, 17.935], [-0.638, 5.638, 19.551], [-12.293, 5.786, 18.957], [-5.95, 6.042, 18.607], [-0.45, 2.68, 19.943], [-12.1, 2.8, 18.698], [-5.592, 3.014, 18.59], [-14.692, 5.832, 21.181], [-8.552, 5.918, 20.224], [-3.235, 5.912, 21.238], [-14.215, 2.905, 20.974], [-8.567, 2.972, 20.191], [-3.233, 3.018, 21.382], [-0.325, 4.264, 22.416], [-11.247, 4.35, 21.388], [-5.987, 4.447, 21.171], [-0.79, 1.327, 22.555], [-11.252, 1.419, 21.227], [-5.838, 1.505, 21.511], [-13.74, 4.428, 23.618], [-8.559, 4.378, 23.115], [-2.909, 4.738, 24.094], [-13.512, 1.452, 23.394], [-8.684, 1.459, 22.77], [-3.704, 1.671, 24.076]]}}], "notes_on_the_results": {"notes": ["in cell 1 the two interfaces together are rich in the semiconductor's anions, as the search could choose among a face's endings and add atoms; a real contact with fewer to draw on could have another barrier", "the search could add or remove atoms at the chemical potentials given, as if from a reservoir, and the interface energy includes what that gained; had the two crystals been their only source, with pure elements left over, the same cells would give 0.56 J/m², or less if those elements reacted in turn", "in cells 1 and 3 the thin contact has sheared, changed its structure or lost its order, as most atoms in its middle have left its crystal's sites, and the interface energy includes what that gained"]}, "run_times": ["structure search with the learned potential PET-MAD, 3 runs (81 to 160 atoms): 366 to 826 s each on 16 vCPUs (AMD EPYC).", "r²SCAN relaxation in our DFT code, 3 runs (81 to 160 atoms): 52 to 412 s each on 16 vCPUs (AMD EPYC).", "r²SCAN single point in our DFT code (81 atoms): 194 s on 16 vCPUs (AMD EPYC).", "r²SCAN single point in our DFT code, 2 runs (118 to 160 atoms): 99 to 274 s each on 16 vCPUs (AMD EPYC, Intel Xeon)."]}